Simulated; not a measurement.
{"formula": "BaAu2GaAl", "space_group": "I-4m2", "property": "electric field gradients and quadrupole couplings", "method": {"name": "r²SCAN", "program": "dft", "known_error": "These runs use's own PAW data, which differ from the ground state's."}, "notes": ["The gradients are for atoms at rest. Vzz is the tensor's principal value of largest size. A coupling is the size of eQVzz/h, for the isotope's tabulated quadrupole moment Q (Stone, IAEA, INDC(NDS)-0833, 2021).", "Spin–orbit coupling is left out, which can move the gradients at and beside Au. In our tests it moved some heavy elements' by next to nothing, and Bi's in Bi₂Se₃ by over half."], "caution": "Some of these results are doubtful; see the notes after them.", "structure": {"cell": {"a": 4.514, "c": 11.406}, "sites": [["Ba", "2a", 0, 0, 0], ["Au", "4e", 0, 0, 0.3645], ["Ga", "2c", 0, 0.5, 0.25], ["Al", "2d", 0, 0.5, 0.75]], "relaxed_in": "r²SCAN", "starting_structure": "a calculated one from the Alexandria database"}, "values": {"sites": {"Ba": {"Vzz_1e21_V_per_m2": 3.94, "asymmetry": 0.0, "isotope": "137Ba", "quadrupole_coupling_size_MHz": 22.5, "highest_NQR_line_MHz": 11.3}, "Au": {"Vzz_1e21_V_per_m2": 6.66, "asymmetry": 0.02, "Vzz_axis": "along c", "isotope": "197Au", "quadrupole_coupling_size_MHz": 88.1, "highest_NQR_line_MHz": 44.1}, "Ga": {"Vzz_1e21_V_per_m2": -1.84, "asymmetry": 0.0, "isotope": "69Ga", "quadrupole_coupling_size_MHz": 7.6, "highest_NQR_line_MHz": 3.8}, "Al": {"Vzz_1e21_V_per_m2": -1.04, "asymmetry": 0.0, "isotope": "27Al", "quadrupole_coupling_size_MHz": 3.69, "highest_NQR_line_MHz": 1.11}}}, "ground_state": {"method": "r²SCAN", "program": "dft", "energy_above_hull_meV_per_atom": 56, "magnetic_order": "none"}, "notes_on_the_results": {"notes": ["By Löwdin's projections in the DFT code, Au's d orbitals hold 9.59 electrons, and dxy + dx²−y² − (dxz + dyz)/2 − dz² is −0.07, with z along the axis of Vzz. These counts move charge from anions to cations, so they compare only between sites with like neighbours, and to about 0.03 electron. A positive imbalance makes Vzz more positive, but uneven p orbitals, which aren't counted, often outweigh it.", "The gradient at Au is less sure than the known error says. Those of linear gold(I) were 11 to 38% too small, and those of square-planar gold(III) up to 1.9 mm/s off, most of all where the measured one is near zero.", "At Ba, Ga and Al, a coarser mesh of k-points may change the gradient by up to a quarter, or by 0.04 × 10²¹ V/m² where it is small."]}, "run_times": {"this_property": ["r²SCAN single point with electric field gradients (5 atoms, 3,888 k-points): 87 s on 4 vCPUs (Intel Xeon).", "r²SCAN single point with electric field gradients on a coarser k-mesh as a check (5 atoms, 1,600 k-points): 17 s on 4 vCPUs (Intel Xeon).", "r²SCAN single point (5 atoms, 864 k-points): 30 s on 4 vCPUs (Intel Xeon).", "Together these used 8.9 vCPU-minutes."]}}